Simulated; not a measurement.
{"material": "amorphous B₁O₀.₃₃N₀.₇₈ on 4H-SiC", "family": "amorphous insulators on GaN and silicon carbide", "design": {"channel": "4H-SiC", "host": "B", "guest": null, "share": 0.4, "nitrogen": 0.7}, "what": "one cell of amorphous B₁O₀.₃₃N₀.₇₈", "formula": "B71N55O24", "method": "Quenched from the melt with the learned potential PET-MAD, which also gave the vibrations, and relaxed with its cell in r²SCAN (our DFT code). The gap with vibrations is from one snapshot, so its difference from the gap at rest is noisy. A gap is at Γ. It passes over one filled level for every 20 anions, and up to as many empty ones that are spread over fewer than ten atoms. The optical permittivity is from r²SCAN in VASP.", "check_against_measurements": {"summary": "Barriers for holes were compared with 18 photoemission values from three groups, mostly of simple oxides on GaN. A change of insulator within one group's values was 0.63 eV off, against 1.03 eV for predicting no change, but among the metal oxides alone it was hardly better than predicting no change. Barriers for electrons failed the same check (1.6 eV off, no better than no change), and oxynitrides, the interface's own dipole and the other properties are unchecked.", "properties": {"barrier for holes": {"bar": "missed, with an error in a change of 0.63 eV, where 0.5 was allowed and predicting no change gives 1.03", "least_change_taken_as_resolved": "0.65 eV"}}, "failed": {"barrier for electrons": "an error in a change of 1.63 eV, against a bar of 0.50 and 1.60 for predicting no change"}}, "known_limit": "Against 12 measured cases on GaN and SiC, ten of this method's conduction edges were within about 0.8 eV, as often high as low. MgO's was about 3 eV too low, and that of an oxide of Al and Ti 1.5 eV too high. So a change in the barrier for electrons between insulators was no better than predicting none.", "caveats": ["By our own rule, a cell is partly crystallised if its cations' strongest Bragg peak is over half a perfect crystal's. Glassy ones have 0.15 to 0.4 of it, and some lie between.", "The hybrid's gaps of these glasses can miss those of real films by about 2 eV either way. Silica's is 9.9 eV against a measured 8.9 (Afanas'ev and Stesmans, 2000), and MgO's barriers on GaN are 2.3 eV for holes and 0.1 for electrons, against a measured 1.2 and 2.8 (Supardan and colleagues, 2019)."], "quench_ps": 14.4, "partly_crystallised": false, "density_g_cm3": 1.919, "optical_permittivity_zz": 3.065, "gap_ev": {"r2scan": 3.58, "hse06": 4.435, "dielectric_dependent_pbe0": 5.89, "dielectric_dependent_pbe0_with_vibrations": 5.41}, "cations": {"B": {"anions_around": 2.986, "median_bond_angstrom": 1.439}}, "largest_force_left_ev_angstrom": 0.039, "structure_from_learned_potential": {"lattice_angstrom": [[11.75, 0.0, 0.0], [0.0, 11.75, 0.0], [0.0, 0.0, 11.75]], "sites_fractional": [["N", 0.2389, 0.172, 0.774], ["N", 0.9916, 0.968, 0.4687], ["N", 0.3684, 0.4434, 0.5949], ["N", 0.8737, 0.343, 0.6227], ["B", 0.9899, 0.523, 0.0847], ["B", 0.2697, 0.9627, 0.0761], ["N", 0.9975, 0.7852, 0.0171], ["B", 0.596, 0.7429, 0.0488], ["O", 0.123, 0.3741, 0.2339], ["B", 0.7625, 0.6009, 0.6134], ["N", 0.6021, 0.0953, 0.2451], ["N", 0.9803, 0.4739, 0.7739], ["B", 0.7357, 0.4039, 0.3672], ["N", 0.6863, 0.8091, 0.2629], ["N", 0.1658, 0.3539, 0.4335], ["O", 0.8389, 0.3738, 0.3275], ["N", 0.9288, 0.6099, 0.9986], ["N", 0.344, 0.8096, 0.6544], ["B", 0.8891, 0.4018, 0.2269], ["B", 0.8027, 0.2889, 0.5462], ["N", 0.5472, 0.3275, 0.5835], ["O", 0.7321, 0.7058, 0.5672], ["B", 0.3922, 0.928, 0.6897], ["B", 0.9476, 0.5965, 0.7491], ["N", 0.5988, 0.0789, 0.8167], ["N", 0.8599, 0.7165, 0.176], ["B", 0.6098, 0.2668, 0.504], ["N", 0.9201, 0.0475, 0.6577], ["N", 0.429, 0.5754, 0.0502], ["N", 0.5956, 0.0767, 0.0321], ["N", 0.6669, 0.5176, 0.6201], ["N", 0.4229, 0.1563, 0.1315], ["N", 0.7602, 0.479, 0.932], ["O", 0.2946, 0.2122, 0.5094], ["B", 0.5366, 0.0919, 0.9198], ["N", 0.7814, 0.0365, 0.3627], ["O", 0.0266, 0.1032, 0.8295], ["B", 0.1717, 0.8659, 0.2212], ["B", 0.6618, 0.5103, 0.8629], ["B", 0.0289, 0.2016, 0.8909], ["B", 0.6243, 0.7465, 0.5466], ["B", 0.8334, 0.1976, 0.9242], ["N", 0.0261, 0.7524, 0.4638], ["N", 0.4163, 0.1208, 0.9148], ["O", 0.7037, 0.8009, 0.8486], ["B", 0.7582, 0.7805, 0.1682], ["B", 0.7056, 0.0224, 0.0475], ["O", 0.1103, 0.5562, 0.4504], ["B", 0.8098, 0.0788, 0.6137], ["B", 0.2128, 0.2955, 0.5321], ["B", 0.6004, 0.5977, 0.6831], ["B", 0.1832, 0.3125, 0.3163], ["O", 0.7408, 0.2628, 0.9627], ["B", 0.0232, 0.4041, 0.8671], ["B", 0.3371, 0.1097, 0.8129], ["B", 0.5692, 0.7902, 0.2345], ["B", 0.4002, 0.4832, 0.4814], ["N", 0.268, 0.8827, 0.2966], ["B", 0.284, 0.8866, 0.4195], ["O", 0.2457, 0.4981, 0.7635], ["N", 0.2861, 0.488, 0.175], ["B", 0.4485, 0.6371, 0.9481], ["B", 0.9169, 0.7108, 0.0696], ["O", 0.1041, 0.535, 0.1079], ["N", 0.6076, 0.8253, 0.4559], ["N", 0.2629, 0.2244, 0.2954], ["B", 0.2144, 0.074, 0.6945], ["N", 0.6298, 0.6091, 0.7991], ["B", 0.3271, 0.5116, 0.0618], ["B", 0.2377, 0.7918, 0.584], ["N", 0.7049, 0.3556, 0.4778], ["O", 0.8683, 0.5935, 0.6581], ["N", 0.989, 0.6922, 0.8039], ["B", 0.7296, 0.8553, 0.9502], ["N", 0.4712, 0.5384, 0.2571], ["O", 0.764, 0.0171, 0.1488], ["B", 0.7165, 0.0869, 0.782], ["B", 0.353, 0.5102, 0.2773], ["B", 0.7053, 0.3658, 0.9328], ["B", 0.6236, 0.7171, 0.8586], ["B", 0.4459, 0.3587, 0.6445], ["B", 0.9395, 0.3123, 0.0469], ["B", 0.7181, 0.047, 0.2532], ["O", 0.2602, 0.0695, 0.0334], ["N", 0.3119, 0.5053, 0.3945], ["N", 0.3238, 0.0129, 0.7335], ["B", 0.8843, 0.6193, 0.2503], ["B", 0.3646, 0.1247, 0.0253], ["B", 0.8763, 0.9515, 0.415], ["B", 0.2653, 0.4325, 0.6691], ["B", 0.8703, 0.5068, 0.9643], ["N", 0.0882, 0.3018, 0.8477], ["B", 0.0698, 0.8364, 0.0995], ["B", 0.9127, 0.7402, 0.4143], ["N", 0.5215, 0.4879, 0.4551], ["N", 0.965, 0.4207, 0.9876], ["O", 0.0625, 0.8197, 0.223], ["B", 0.3682, 0.1781, 0.2392], ["N", 0.8213, 0.1305, 0.8256], ["N", 0.6169, 0.1593, 0.4427], ["O", 0.2701, 0.4838, 0.9622], ["N", 0.48, 0.8527, 0.2862], ["N", 0.538, 0.7219, 0.9438], ["O", 0.3973, 0.8922, 0.4622], ["O", 0.7572, 0.9662, 0.9559], ["B", 0.4944, 0.8593, 0.4063], ["N", 0.5359, 0.6925, 0.6244], ["B", 0.1737, 0.2729, 0.7571], ["B", 0.541, 0.1106, 0.1378], ["B", 0.5548, 0.5059, 0.341], ["B", 0.7325, 0.1195, 0.4397], ["B", 0.1922, 0.4764, 0.4292], ["O", 0.6662, 0.4771, 0.3082], ["N", 0.8024, 0.1684, 0.5279], ["N", 0.1951, 0.8735, 0.5016], ["B", 0.51, 0.357, 0.8227], ["N", 0.1771, 0.8921, 0.0994], ["B", 0.9918, 0.7028, 0.9174], ["O", 0.386, 0.6119, 0.8525], ["N", 0.9419, 0.2121, 0.9783], ["O", 0.9064, 0.3095, 0.1554], ["B", 0.4857, 0.6032, 0.1551], ["O", 0.8838, 0.6347, 0.3653], ["N", 0.19, 0.338, 0.6489], ["N", 0.4273, 0.1522, 0.3451], ["B", 0.1076, 0.664, 0.4956], ["N", 0.7078, 0.0346, 0.6689], ["O", 0.1906, 0.6857, 0.5785], ["B", 0.9267, 0.0882, 0.7708], ["B", 0.1664, 0.4634, 0.174], ["N", 0.8347, 0.8363, 0.4091], ["O", 0.5103, 0.9376, 0.6768], ["B", 0.3014, 0.5296, 0.8589], ["N", 0.5486, 0.7047, 0.1518], ["B", 0.6106, 0.4357, 0.5386], ["O", 0.3742, 0.9237, 0.1215], ["N", 0.4261, 0.3273, 0.7604], ["B", 0.0213, 0.0323, 0.5818], ["B", 0.3266, 0.1949, 0.3998], ["B", 0.9276, 0.4072, 0.69], ["B", 0.0677, 0.8693, 0.476], ["B", 0.3746, 0.886, 0.2316], ["B", 0.5915, 0.0142, 0.7102], ["N", 0.6006, 0.402, 0.8788], ["N", 0.9152, 0.5135, 0.1912], ["N", 0.7065, 0.7942, 0.0539], ["B", 0.4345, 0.741, 0.645], ["B", 0.5457, 0.1327, 0.3483], ["N", 0.1289, 0.0554, 0.6198], ["B", 0.7123, 0.8263, 0.3787]]}, "structure_after_r2scan": {"lattice_angstrom": [[11.554, 0.581, -0.329], [0.581, 12.237, -0.098], [-0.329, -0.098, 11.8]], "sites_fractional": [["N", 0.241, 0.1733, 0.7599], ["N", 0.9862, 0.9622, 0.4766], ["N", 0.3692, 0.4386, 0.5949], ["N", 0.8866, 0.3292, 0.6272], ["B", 0.9855, 0.524, 0.0833], ["B", 0.2502, 0.9627, 0.0655], ["N", 0.9953, 0.7704, 0.015], ["B", 0.5884, 0.7315, 0.0552], ["O", 0.1298, 0.3873, 0.2298], ["B", 0.7769, 0.5895, 0.5956], ["N", 0.5982, 0.0888, 0.2465], ["N", 0.9774, 0.4679, 0.7764], ["B", 0.7437, 0.4106, 0.3714], ["N", 0.6846, 0.807, 0.2627], ["N", 0.173, 0.3641, 0.4308], ["O", 0.8472, 0.386, 0.3246], ["N", 0.9146, 0.6107, 0.9919], ["N", 0.3603, 0.8201, 0.65], ["B", 0.8888, 0.4131, 0.223], ["B", 0.8126, 0.2803, 0.5493], ["N", 0.5676, 0.3343, 0.5885], ["O", 0.7399, 0.6798, 0.5278], ["B", 0.4018, 0.9318, 0.6896], ["B", 0.9551, 0.5858, 0.7447], ["N", 0.5977, 0.0763, 0.8236], ["N", 0.8648, 0.7192, 0.1731], ["B", 0.6198, 0.2768, 0.4995], ["N", 0.9221, 0.0414, 0.6684], ["N", 0.418, 0.5834, 0.0607], ["N", 0.5928, 0.0708, 0.0369], ["N", 0.6864, 0.5166, 0.6208], ["N", 0.407, 0.1414, 0.132], ["N", 0.7571, 0.476, 0.9292], ["O", 0.291, 0.2068, 0.5086], ["B", 0.5333, 0.0876, 0.9238], ["N", 0.7796, 0.0336, 0.3695], ["O", 0.0359, 0.113, 0.8286], ["B", 0.159, 0.8811, 0.213], ["B", 0.6503, 0.5127, 0.8636], ["B", 0.0361, 0.2095, 0.8867], ["B", 0.6349, 0.74, 0.5288], ["B", 0.836, 0.1996, 0.9279], ["N", 0.0369, 0.7539, 0.4655], ["N", 0.4083, 0.1134, 0.9178], ["O", 0.6717, 0.7948, 0.8532], ["B", 0.7547, 0.7801, 0.1683], ["B", 0.7047, 0.0075, 0.0532], ["O", 0.1214, 0.5596, 0.48], ["B", 0.8082, 0.0786, 0.6224], ["B", 0.2145, 0.2993, 0.5305], ["B", 0.6149, 0.6015, 0.6761], ["B", 0.1832, 0.3197, 0.3152], ["O", 0.7362, 0.267, 0.9584], ["B", 0.0282, 0.4039, 0.8725], ["B", 0.3344, 0.1046, 0.8114], ["B", 0.5669, 0.7859, 0.2363], ["B", 0.3999, 0.483, 0.4864], ["N", 0.2582, 0.8965, 0.2899], ["B", 0.28, 0.8933, 0.4136], ["O", 0.2456, 0.4924, 0.7641], ["N", 0.2895, 0.4895, 0.1762], ["B", 0.4385, 0.6316, 0.9554], ["B", 0.9147, 0.7079, 0.0659], ["O", 0.0994, 0.5433, 0.1094], ["N", 0.6115, 0.8294, 0.4526], ["N", 0.2492, 0.2179, 0.2948], ["B", 0.2143, 0.0744, 0.6894], ["N", 0.619, 0.6086, 0.7948], ["B", 0.325, 0.5167, 0.0658], ["B", 0.2522, 0.7981, 0.5802], ["N", 0.7169, 0.3546, 0.4754], ["O", 0.885, 0.5946, 0.6432], ["N", 0.9974, 0.6733, 0.8047], ["B", 0.7072, 0.8447, 0.9542], ["N", 0.4637, 0.5564, 0.2694], ["O", 0.7657, 0.9997, 0.1572], ["B", 0.7166, 0.0852, 0.7925], ["B", 0.3508, 0.517, 0.2817], ["B", 0.7029, 0.3713, 0.9336], ["B", 0.6034, 0.7098, 0.8605], ["B", 0.4589, 0.3574, 0.6429], ["B", 0.9429, 0.3232, 0.0427], ["B", 0.7169, 0.0382, 0.2573], ["O", 0.2461, 0.0645, 0.0207], ["N", 0.31, 0.5061, 0.3947], ["N", 0.3248, 0.0075, 0.7395], ["B", 0.8917, 0.6244, 0.2479], ["B", 0.3515, 0.1117, 0.0226], ["B", 0.8723, 0.9469, 0.4205], ["B", 0.2662, 0.4299, 0.6684], ["B", 0.8664, 0.5094, 0.9597], ["N", 0.0955, 0.3022, 0.8482], ["B", 0.0613, 0.8364, 0.0914], ["B", 0.9216, 0.7419, 0.414], ["N", 0.522, 0.49, 0.4639], ["N", 0.9716, 0.4256, 0.9898], ["O", 0.0582, 0.8287, 0.2144], ["B", 0.3547, 0.1651, 0.2395], ["N", 0.8243, 0.1193, 0.8412], ["N", 0.6191, 0.1781, 0.4307], ["O", 0.2713, 0.4851, 0.9638], ["N", 0.4739, 0.8529, 0.2823], ["N", 0.5284, 0.7046, 0.9512], ["O", 0.3954, 0.8997, 0.4573], ["O", 0.7495, 0.9443, 0.9628], ["B", 0.4933, 0.8652, 0.4019], ["N", 0.5568, 0.6987, 0.6114], ["B", 0.1761, 0.2766, 0.7511], ["B", 0.5328, 0.1015, 0.1391], ["B", 0.552, 0.5173, 0.3542], ["B", 0.7353, 0.1247, 0.4391], ["B", 0.1951, 0.4804, 0.4345], ["O", 0.6662, 0.4909, 0.3227], ["N", 0.8036, 0.1642, 0.5348], ["N", 0.1988, 0.8711, 0.4939], ["B", 0.5093, 0.3611, 0.8246], ["N", 0.154, 0.9059, 0.0902], ["B", 0.9883, 0.6912, 0.9158], ["O", 0.3757, 0.6051, 0.8584], ["N", 0.9475, 0.2288, 0.9703], ["O", 0.9028, 0.3241, 0.1474], ["B", 0.4782, 0.611, 0.1652], ["O", 0.8997, 0.6411, 0.3618], ["N", 0.1931, 0.342, 0.647], ["N", 0.4214, 0.1394, 0.3465], ["B", 0.123, 0.6692, 0.5078], ["N", 0.7053, 0.0469, 0.6739], ["O", 0.2123, 0.6968, 0.585], ["B", 0.932, 0.0839, 0.7804], ["B", 0.1695, 0.4703, 0.1737], ["N", 0.8366, 0.8369, 0.4112], ["O", 0.5188, 0.9441, 0.6749], ["B", 0.2975, 0.5273, 0.8611], ["N", 0.5496, 0.6977, 0.1596], ["B", 0.6228, 0.4369, 0.5435], ["O", 0.3577, 0.9158, 0.1136], ["N", 0.4403, 0.317, 0.7535], ["B", 0.0187, 0.0288, 0.5861], ["B", 0.3192, 0.1867, 0.3997], ["B", 0.9339, 0.3972, 0.6927], ["B", 0.07, 0.8663, 0.4766], ["B", 0.3635, 0.8886, 0.226], ["B", 0.5931, 0.0199, 0.7131], ["N", 0.5889, 0.4163, 0.8869], ["N", 0.9132, 0.5182, 0.1879], ["N", 0.6893, 0.7901, 0.057], ["B", 0.4553, 0.7531, 0.6343], ["B", 0.5433, 0.1345, 0.3468], ["N", 0.128, 0.0539, 0.614], ["B", 0.7139, 0.827, 0.3773]]}, "run_times": ["r²SCAN and HSE06 on the channel's crystal in our DFT code (8 atoms): 8 s on 16 vCPUs (Intel Xeon).", "melt, quench and vibrations of the glass with PET-MAD, 6 runs (150 atoms): 3,141 to 7,347 s each on 4 vCPUs (AMD EPYC).", "r²SCAN relaxation of the glass in our DFT code, 6 runs (150 atoms): 185 to 853 s each on 16 vCPUs (AMD EPYC, Intel Xeon).", "levels of the glass in our DFT code, once with HSE06 and twice with dielectric-dependent PBE0, 6 runs (150 atoms): 237 to 1,122 s each on 16 vCPUs (AMD EPYC, Intel Xeon).", "melt and quench of the insulator on the channel with PET-MAD, 10 runs (320 atoms): 1,036 to 2,466 s each on 16 vCPUs (AMD EPYC).", "r²SCAN relaxation of the stack in our DFT code, 10 runs (416 atoms): 170 to 564 s each on 16 vCPUs (AMD EPYC, Intel Xeon)."]}